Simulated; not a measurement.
{"material": "amorphous Ge₁₆Se₅₄S₃₀", "nominal_atomic_percent": {"Ge": 16.0, "S": 30.0, "Se": 54.0}, "how_its_cells_were_made": "A learned potential (a NEP) cooled 6 melts of about 100 atoms (starting temperature 1200 K) at 0.7 K/ps, under 0.3 GPa, and another, PET-MAD, annealed them. VASP, in r²SCAN+rVV10 without spin, then relaxed each glass's atoms and volume at 0 K. The melts were cooled under a load, which was chosen to bring six trial glasses near their measured densities. So fast a quench leaves more disorder than a real glass has, and the composition may really crystallise or unmix.", "cells": 6, "density": {"method": "The volume that VASP's r²SCAN+rVV10 gave after the learned potential's quench.", "known_error": "It was about 4% under the measured density in 32 chalcogenide glasses and films.", "g_per_cm3": 3.53}, "thermal_conductivity": {"method": "Calculated by the harmonic theory of Allen and Feldman, in r²SCAN+rVV10 without spin, by our plane-wave PAW DFT code. That relaxed each cell's atoms again at its volume, to 0.003 eV/Å, and found its force constants by perturbation theory, at 300 eV and Γ. They were interpolated to 4×4×4 wavevectors, with the long-ranged forces of the Born charges. A mode's diffusivity sums its couplings to the others by the heat flux, and we gave that sum's delta function a Gaussian's standard deviation of 0.45 to 0.47 meV, which is four spacings of the lower half of the modes. The modes have Bose–Einstein statistics, and the structure is frozen at every temperature. Anharmonicity, the long free paths of sound waves, any electrons' heat and a film's interfaces are left out.", "known_error": "It usually reads low, and it failed its check on changes. For about 35 chalcogenide glasses and films at room temperature, it gave a median of about 0.75 of the measured value, and 0.6 to 1.15 for eight in ten. Most bulk selenides read about 0.7, as did Ge₂Sb₂Te₅, the best-measured film, while one laboratory's films and two Te-rich glasses mostly read high. It followed the changes among bulk Ge–Ga–Se glasses, but among like tellurides it did worse than assuming none. Other temperatures are unchecked, and many such glasses soften or crystallise below 600 K.", "numerical_tests": "In tests on about ten chalcogenide cells, another k-point moved the value at 300 K by up to 4%, and the recommended 500 eV by about 1% at most. Leaving out the Born charges' forces lowered it by 2 to 6%. VASP's force constants, with our own sum, gave 7% more in one cell. Twice the atoms moved GeSe₂'s by −1 ± 3%.", "at_300_k_w_per_m_k": 0.119, "its_standard_error_over_the_cells": 0.002, "by_cell_at_300_k_w_per_m_k": {"1": 0.117, "2": 0.119, "3": 0.115, "4": 0.123, "5": 0.114, "6": 0.127}, "thermal_diffusivity_at_300_k_mm2_per_s": 0.0939, "by_temperature_w_per_m_k": {"100 K": 0.109, "150 K": 0.115, "200 K": 0.117, "250 K": 0.119, "300 K": 0.119, "400 K": 0.12, "500 K": 0.121, "600 K": 0.121}}, "minimum_thermal_conductivity": {"method": "Cahill and Pohl's formula, for comparison, with the speeds of sound from Voigt's averages of VASP's r²SCAN+rVV10 elastic constants. For those a learned potential proposed how the ions follow a strain.", "known_error": "It reads high. For about 35 chalcogenides, the value at 300 K was a median 1.3 times the measured one, and 1.1 to 2.1 for eight in ten. Such cells' Young's moduli average about 14% under the measured ones, so the speeds are probably a little low.", "longitudinal_and_transverse_speeds_km_per_s": [2.07, 1.12], "at_300_k_w_per_m_k": 0.24, "at_high_temperature_w_per_m_k": 0.25}, "thermodynamics": {"method": "Our harmonic sums over the same r²SCAN+rVV10 modes of our DFT code, at constant volume.", "known_error": "They weren't checked against measurements. They leave out anharmonicity, expansion, the glass transition and the configurational entropy.", "heat_capacity_j_per_g_k": {"100 K": 0.243, "150 K": 0.299, "200 K": 0.33, "250 K": 0.349, "300 K": 0.36, "400 K": 0.372, "500 K": 0.379, "600 K": 0.382}, "vibrational_entropy_at_300_k_j_per_k_and_mole_of_atoms": 38.5, "zero_point_energy_mev_per_atom": 32.5}, "vibrations": {"method": "Our sums over the same harmonic r²SCAN+rVV10 modes and Allen–Feldman diffusivities of our DFT code, with the cells pooled. A participation ratio is 1 where all atoms share a mode's energy equally.", "known_error": "They weren't checked against measurements. In four cells of various glasses, VASP's wavenumbers agreed within about 5 cm⁻¹ (root mean square). So small a cell describes the lowest band poorly, and overstates a localised mode's participation ratio.", "columns": ["per cent of the modes", "their mean diffusivity in mm²/s", "per cent of the conductivity at 300 K", "their mean participation ratio at Γ", "per cent of the infrared intensity at Γ, by the Born charges of every cell"], "by_wavenumber_per_cm": {"0 to 50": [16.7, 0.265, 50.9, 0.41, 0.5], "50 to 100": [20.7, 0.133, 31.6, 0.39, 2.4], "100 to 150": [15.7, 0.065, 11.4, 0.29, 4.2], "150 to 200": [7.9, 0.021, 1.8, 0.12, 3.9], "200 to 250": [8.6, 0.009, 0.8, 0.09, 10.1], "250 to 300": [11.9, 0.014, 1.6, 0.09, 23.7], "300 to 350": [5.6, 0.009, 0.5, 0.05, 16.6], "350 to 400": [9.3, 0.015, 1.3, 0.05, 33.2], "400 to 450": [2.4, 0.004, 0.1, 0.03, 4.6], "450 to 500": [1.1, 0.001, 0.0, 0.03, 0.6], "500 to 550": [0.2, 0.0, 0.0, 0.02, 0.2]}}, "dielectric_response": {"method": "Perturbation theory in r²SCAN+rVV10 by our DFT code, on one shifted k-point, with the ions' part from the harmonic modes at Γ. One soft mode can dominate that part in a cell, so these are medians over every cell.", "known_error": "These weren't checked against measurements, and defect levels in a quenched cell's gap can inflate them. In 99 chalcogenide cells the electronic constant was a median 6% above that of a method in VASP, and the static one 9%.", "electronic_dielectric_constant": 5.56, "static_dielectric_constant": 6.73, "mean_born_charges_e": {"Ge": 2.38, "S": -0.75, "Se": -0.3}}, "run_times": ["r²SCAN+rVV10 relaxation, perturbation theory with a field and Allen–Feldman sums in our DFT code, 6 runs (100 atoms): 855 to 1,114 s each on 16 vCPUs (AMD EPYC)."]}